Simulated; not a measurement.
{"title": "In in place of Si, by its depth in H-covered Si(111)", "sort": "surface segregation", "process": "epitaxy on Si from the vapour, or its doping, pretreatment or contamination", "equation": "In (deep) + Si (shallow) → In (shallow) + Si (deep)", "surface": "H-covered Si(111): unreconstructed. Each dangling bond bears H.", "series": [{"series": "surface segregation, as the dopant changes (crystal: Si; face: (111); cover: H)", "what_changes": "the dopant", "here": "In"}, {"series": "surface segregation, as the face changes (dopant: In; crystal: Si; cover: H)", "what_changes": "the face", "here": "(111)"}, {"series": "surface segregation, as the crystal changes (dopant: In; face: (111); cover: H)", "what_changes": "the crystal", "here": "Si"}], "method": {"slab": "The slab has 12 atomic layers, and was built at the bulk's r²SCAN+rVV10 lattice constants. Its lowest two layers are held, as is the underside's ending of H. The top's reconstruction and cover were chosen, and weren't tested against others. The dopant was relaxed from the lattice's sites. No other form, such as an interstitial, was searched for. For this record DFT relaxed all but the 27 held atoms of the slab's 126 (InSi₁₀₇H₁₈), in a periodic cell of 11.53 by 11.53 Å at 120° (1.15 nm²) that is 32.5 Å high.", "dft": "Plane-wave PAW DFT in our DFT code, with a cutoff of 510 eV (around which the plane waves fade out), a 2×2 mesh of k-points shifted from Γ by 0.5 and 0.5 of a step, Gaussian smearing of 0.02 eV and a dipole correction. Each gas is one molecule in a box, at the same cutoff. Structures were converged on r²SCAN+rVV10's own forces, to 0.03 eV/Å unless a doubt says otherwise, by our optimiser, in which a learned potential only chooses the next point. Each energy is then a single point with a search for lower electronic states, magnetic ones included. The values in HSE06-D3(BJ), rev-vdW-DF2 and RPBE are such single points on r²SCAN+rVV10's structures, and not those methods' own minima or saddles. RPBE has no dispersion term, so can put a state that dispersion binds, as it does a large adsorbed molecule, far too high.", "search": "Each slab was relaxed by DFT from the built lattice, with no search for rebuilt forms, so a lower form may exist."}, "known_errors": ["This sort of step missed our check against measurements. Against 6 measured segregation enthalpies on Si(001) and Ge(001), r²SCAN+rVV10 was off by 0.29 eV on average (53% of their mean size), and too low in 4. On the same structures the error was 0.30 eV (53%) in HSE06-D3(BJ), 0.26 eV (47%) in rev-vdW-DF2, 0.28 eV (51%) in RPBE. Of 9 differences over 0.3 eV between those cases, r²SCAN+rVV10 had the right sign in 8, and was off by 0.39 eV (72%) on average. The references are all one laboratory's, from growth that may not have reached equilibrium, and no compound was checked.", "On our structures, mostly of non-metals, VASP's single points repeated 133 of r²SCAN+rVV10's barriers to 0.008 eV on average (1% of their mean size), and 159 reaction energies to 0.012 eV (1%). A finer k-mesh moved such values by under 0.01 eV on average (under 1%), and by 0.17 eV at most.", "Segregation energies can depend more on the k-mesh than that average, where the dopant gives a carrier. A dopant can also give its carrier to the surface's own states, and its energy then needn't have levelled off by the deep reference's layer.", "Energies are electronic ones, extrapolated to no smearing, with no zero-point, thermal or entropy terms and no spin–orbit coupling. They hold for this slab and coverage, and the slab's size wasn't varied for this case."], "values": [{"quantity": "segregation energy to the top atomic layer", "definition": "The neutral slab's energy with the In atom there, less that with it in the eighth atomic layer, so it's negative where the shallower site is favoured. There is one In atom to 115 Å² of the face, so neither state is the dilute bulk's. In a covered site the In atom starts bonded to that site's H.", "eV": {"r²SCAN+rVV10": 0.05, "HSE06-D3(BJ)": 0.05, "rev-vdW-DF2": 0.01, "RPBE": 0.0}, "agreement": "The slab's 3 methods with dispersion agree on the sign, and span 0.04 eV."}, {"quantity": "segregation energy to the second atomic layer", "definition": "As for the value before, at this site.", "eV": {"r²SCAN+rVV10": -0.02, "HSE06-D3(BJ)": 0.01, "rev-vdW-DF2": -0.04, "RPBE": -0.03}, "agreement": "The slab's 3 methods with dispersion lie on both sides of zero, and span 0.05 eV."}, {"quantity": "segregation energy to the third atomic layer", "definition": "As for the value before, at this site.", "eV": {"r²SCAN+rVV10": -0.16, "HSE06-D3(BJ)": -0.15, "rev-vdW-DF2": -0.16, "RPBE": -0.17}, "agreement": "The slab's 3 methods with dispersion agree on the sign, and span 0.01 eV, or 6% of r²SCAN+rVV10's value. RPBE, without dispersion, has the same sign as r²SCAN+rVV10."}, {"quantity": "segregation energy to the fourth atomic layer", "definition": "As for the value before, at this site.", "eV": {"r²SCAN+rVV10": -0.03, "HSE06-D3(BJ)": -0.03, "rev-vdW-DF2": -0.03, "RPBE": -0.03}, "agreement": "The slab's 3 methods with dispersion agree on the sign, and span 0.00 eV."}, {"quantity": "segregation energy to the top atomic layer, with that site's H gone to the gas as ½ H₂", "definition": "The energy of the slab with a bare In atom in its top layer and of half a H₂ molecule, less that of the wholly covered slab with the In atom in the eighth atomic layer.", "eV": {"r²SCAN+rVV10": -0.08, "HSE06-D3(BJ)": -0.34, "rev-vdW-DF2": -0.04, "RPBE": -0.1}, "agreement": "The slab's 3 methods with dispersion agree on the sign, and span 0.30 eV. RPBE, without dispersion, has the same sign as r²SCAN+rVV10."}], "notes": ["In HSE06-D3(BJ) the total moment of 5 of the states doesn't fit the number of electrons, since levels are partly filled over the k-points. A state with a gap may lie lower in that method."], "states": {"about": "All of these are r²SCAN+rVV10's, unless a key names another method. An atom's number is its place in the cell, and a bonded neighbour is any atom within about 1.3 times the sum of the covalent radii, which at a saddle can be a mere contact. Bader's charges are left out where their basins were doubtful, and on a slab with covalent bonds between like atoms, where their signs can mislead. Löwdin's are on another scale, and are too positive by the electrons that their orbitals miss, as their mean shows. A slab's gap and edges are those of the whole thin slab at its k-points, surface states and underside included, so they aren't the material's own. Those points omit Γ, so they can overstate even the slab's gap, and serve only to compare states. Where a molecule has no bound empty level, its LUMO is a state of its box. The dipole is the whole cell's, and is positive where its positive end is on top.", "each": [{"state": "In in the top atomic layer", "formula": "InSi₁₀₇H₁₈", "forms_relaxed_by_dft": 1, "bonded_neighbours_Å": {"In5": "H125 1.72, Si17 2.54, Si18 2.61, Si14 2.61"}, "loewdin_charges_e": {"In5": 0.14, "mean of all atoms": 0.04}, "gap_eV": {"r²SCAN+rVV10": 0.0, "HSE06-D3(BJ)": 0.0}, "dipole_e_Å": -0.17, "positions_Å": "In5 1.90 5.56 24.42; Si14 1.96 3.26 23.17; Si17 -0.03 6.68 23.21; Si18 3.92 6.65 23.18; H125 1.98 5.52 26.14"}, {"state": "In in the second atomic layer", "formula": "InSi₁₀₇H₁₈", "forms_relaxed_by_dft": 1, "bonded_neighbours_Å": {"In14": "Si2 2.50, Si5 2.56, Si1 2.56, Si23 2.59"}, "loewdin_charges_e": {"In14": -0.02, "mean of all atoms": 0.04}, "gap_eV": {"r²SCAN+rVV10": 0.0, "HSE06-D3(BJ)": 0.0}, "dipole_e_Å": -0.07, "positions_Å": "Si1 -0.21 2.12 24.14; Si2 4.03 2.11 24.15; Si5 1.90 5.78 24.14; In14 1.95 3.31 23.47; Si23 1.92 3.33 20.87"}, {"state": "In in the third atomic layer", "formula": "InSi₁₀₇H₁₈", "forms_relaxed_by_dft": 1, "bonded_neighbours_Å": {"In23": "Si31 2.51, Si14 2.55, Si32 2.57, Si28 2.57"}, "loewdin_charges_e": {"In23": -0.03, "mean of all atoms": 0.04}, "gap_eV": {"r²SCAN+rVV10": 0.0, "HSE06-D3(BJ)": 0.0}, "dipole_e_Å": -0.09, "positions_Å": "Si14 1.93 3.32 23.62; In23 1.91 3.34 21.07; Si28 1.96 1.00 20.00; Si31 -0.07 4.48 20.02; Si32 3.96 4.47 20.00"}, {"state": "In in the fourth atomic layer", "formula": "InSi₁₀₇H₁₈", "forms_relaxed_by_dft": 1, "bonded_neighbours_Å": {"In31": "Si23 2.50, Si40 2.51, Si26 2.55, Si22 2.55"}, "loewdin_charges_e": {"In31": -0.04, "mean of all atoms": 0.04}, "gap_eV": {"r²SCAN+rVV10": 0.0, "HSE06-D3(BJ)": 0.0}, "dipole_e_Å": 0.01, "positions_Å": "Si22 -2.06 3.27 20.97; Si23 2.04 3.26 20.96; Si26 -0.02 6.81 20.97; In31 0.03 4.42 20.06; Si40 -0.01 4.44 17.55"}, {"state": "In in the eighth atomic layer", "formula": "InSi₁₀₇H₁₈", "forms_relaxed_by_dft": 1, "bonded_neighbours_Å": {"In68": "Si56 2.49, Si77 2.50, Si55 2.55, Si59 2.55"}, "loewdin_charges_e": {"In68": -0.04, "mean of all atoms": 0.04}, "gap_eV": {"r²SCAN+rVV10": 0.0, "HSE06-D3(BJ)": 0.0}, "dipole_e_Å": 0.04, "positions_Å": "Si55 -0.15 2.16 14.68; Si56 3.97 2.15 14.67; Si59 1.90 5.70 14.68; In68 1.94 3.32 13.80; Si77 1.92 3.33 11.30"}, {"state": "In in the top atomic layer, without that site's H", "formula": "InSi₁₀₇H₁₇", "forms_relaxed_by_dft": 1, "bonded_neighbours_Å": {"In5": "Si14 2.47, Si18 2.47, Si17 2.47"}, "loewdin_charges_e": {"In5": 0.26, "mean of all atoms": 0.04}, "gap_eV": {"r²SCAN+rVV10": 0.94, "HSE06-D3(BJ)": 1.35}, "band_edges_from_the_vacuum_eV": {"r²SCAN+rVV10": {"highest_filled": -4.67, "lowest_empty": -3.73}, "HSE06-D3(BJ)": {"highest_filled": -4.88, "lowest_empty": -3.52}}, "dipole_e_Å": 0.08, "positions_Å": "In5 1.92 5.55 23.69; Si14 1.93 3.13 23.19; Si17 -0.17 6.76 23.19; Si18 4.02 6.75 23.19"}, {"state": "H₂ in the gas", "formula": "H₂", "bonded_neighbours_Å": {"H1": "H2 0.74"}, "loewdin_charges_e": {"H1": 0.04, "mean of all atoms": 0.04}, "homo_lumo_gap_eV": {"r²SCAN+rVV10": 10.91, "HSE06-D3(BJ)": 11.48}}]}, "run_times": ["r²SCAN+rVV10 relaxation in our DFT code, with the learned potential PET-MAD choosing the steps, 6 runs (125 to 126 atoms): 82 to 602 s each on 16 vCPUs (AMD EPYC, Intel Xeon).", "r²SCAN+rVV10 single point in our DFT code, with a search for lower electronic states, 6 runs (125 to 126 atoms): 130 to 389 s each on 16 vCPUs (AMD EPYC, Intel Xeon).", "r²SCAN+rVV10 relaxation of a molecule in our DFT code, with the learned potential PET-MAD choosing the steps (2 atoms): 15 s on 8 vCPUs (AMD EPYC).", "r²SCAN+rVV10 single point of a molecule in our DFT code, with a search for lower electronic states (2 atoms): 18 s on 8 vCPUs (AMD EPYC).", "rev-vdW-DF2 single point in our DFT code, with a search for lower electronic states, 6 runs (125 to 126 atoms): 72 to 281 s each on 16 vCPUs (AMD EPYC, Intel Xeon).", "RPBE single point in our DFT code, with a search for lower electronic states, 6 runs (125 to 126 atoms): 68 to 201 s each on 16 vCPUs (AMD EPYC, Intel Xeon).", "HSE06-D3(BJ) single point in our DFT code, with a search for lower electronic states, 6 runs (125 to 126 atoms): 18 to 24 s each on one H100.", "rev-vdW-DF2 single point of a molecule in our DFT code, with a search for lower electronic states (2 atoms): 9 s on 8 vCPUs (AMD EPYC).", "RPBE single point of a molecule in our DFT code, with a search for lower electronic states (2 atoms): 6 s on 8 vCPUs (AMD EPYC).", "HSE06-D3(BJ) single point of a molecule in our DFT code, with a search for lower electronic states (2 atoms): 9 s on 8 vCPUs (AMD EPYC).", "ωB97M-V single point of a molecule in our DFT code, with a search for lower electronic states (2 atoms): 22 s on 8 vCPUs (AMD EPYC)."]}